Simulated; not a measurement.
{"film": "amorphous InGaZnO₄ (cooled at 3 K/ps)", "defect": "an added H₂ molecule", "series": "H₂ molecules in amorphous InGaZnO₄ (cooled at 3 K/ps), from site to site", "method": "Plane-wave PAW DFT in our DFT code, at the one k-point (¼, ¼, ¼) and at the film's own fixed lattice. r²SCAN found the structures, with the middle of a smooth cutoff at 330 eV in the searches and then at 540 eV. HSE06, DD-PBE0 and HISS are single points at those structures, at 510 eV. DD-PBE0 has 1/ε∞ = 0.275 of exact exchange, by the film's calculated ε∞, and HISS is a double range-separated hybrid. An even number of electrons was relaxed without spin, and then tested for a lower magnetic state in r²SCAN, but in the hybrids only at saddles with a narrow gap. \"HSE06, relaxed\" is no single point, but has each structure converged again in HSE06. At each charge DFT relaxed starting structures about the site, and for a full shell that stayed there a learned potential proposed more. The lowest form at the site was taken, which needn't be the lowest in the cell. Where hops were searched, it then settled, step by step, into any lower minimum that it reaches with its electrons kept, either over less than 0.2 eV or, if that minimum is no hop away, by a way no higher than its lowest hop. Values are for the settled form unless they say otherwise. Only intact H₂ was searched, and a split pair may lie lower. Its turning is treated as a harmonic vibration, which is crude in a wide void. A formation energy has the Fermi level at the conduction edge, counts O from ½O₂ and H from ½H₂ at rest, and has Kumagai and Oba's correction for a charge's images. A level (q/q′) is the Fermi level at which those charges tie. Levels are counted from the same method's conduction edge in the perfect cell, with its atoms at rest, so a negative one is in the gap and a positive one in the band. That edge is at Γ, from a 2×2×2 mesh. Electrons that spread over more than a quarter of the atoms are the band's, and give no value. Atoms' shares and charges, lengths and harmonic wavenumbers are r²SCAN's. A free energy adds the ideal gas and three modes for each atom that comes or goes, and no other change in the film's vibrations or edges. To see whether the glass itself had relaxed, each full shell's form was undone, with any missing O put back in the best of up to 25 holes. A form one hop away wasn't, and may include such a gain. It's the end of one of the lowest few hops, and others may end lower. In, Ga and Zn count as bonded to O within 2.65, 2.35 and 2.5 Å, and to H within 2.45, 2.2 and 2.25. A bond to O is broken or made if it passes that by 0.15 Å on both sides. Coordinates are in Å from the O, the vacant site, the H or the middle of two H.", "film's_making": "The film is modelled by 8 cubic, periodic and stoichiometric cells of 168 atoms, with no surface and no hydrogen of their own. A learned potential cooled each from a melt, at 3 K/ps from 1,900 to 700 K, at no pressure. r²SCAN relaxed the cells to zero pressure, though a cube keeps a shear stress of about 1 GPa, and aged them: it put a vacancy (neutral, and +2) or a proton at each O, or a hydride beside each metal atom, relaxed, undid that and relaxed again, and kept any form that was over 0.04 eV lower with no O–O or metal–metal bond. A wider search can still find lower ones. A sputtered or ALD film isn't made so, and its structure may differ.", "known_errors": "At 34 sites r²SCAN's search was repeated with twice the effort and another seed. Of their 60 forms, 49 kept their energy within 0.05 eV. Seven came out lower, by up to 0.4 eV (about 30% of r²SCAN's gap), and four higher, by up to 0.75. Forms in five compositions were relaxed again in cells eight times as large, in r²SCAN at the lower cutoff and with no new search. Some bare vacancies then gave their electrons to the band, and fell by 0.4 to 1.5 eV (30% of r²SCAN's gap or more), so the small cell can hold forms that a film wouldn't. They were all three neutral ones whose filled level lay within 0.3 eV of the conduction edge, three of 13 from there to 0.7, and seven of nine at +1 within 0.6, but none of 13 deeper forms. With electrons kept at the defect, 39 levels moved by 0.05 eV (root mean square; 4% of that gap), and 81 formation energies by 0.06, but 20 others, in which more than five atoms move over 0.5 Å, by 0.18 (15%). At the same structures, 16 r²SCAN levels differed in VASP by 0.04 eV, and 40 formation energies by 0.07 (root mean squares; 3 and 5% of the gap). From each method's conduction edge, 29 levels lay on average 0.57 eV higher in r²SCAN than in the RPA with G₀W₀'s edge, and 0.40 higher in HSE06 (19 and 14% of G₀W₀'s gap). DD-PBE0's and HISS's differed from the RPA's by 2 and 5% of it (root mean squares), though their gaps are 17% wider.", "lab_check": "We found no measured energy of H₂ in such a film, so that is unchecked. In crystalline ZnO, r²SCAN's harmonic H–H stretch was 1.4% under the one that measured lines imply.", "cell": {"atoms": "In24 Ga24 Zn24 O96", "side_Å": 12.76, "film's_density_g/cm³": 5.88}, "site": "cell 4, site 124, an O that was chosen beside its cell's widest void", "cell's_gap_eV": {"r²SCAN": 1.55, "HSE06": 2.65, "DD-PBE0": 3.59, "HISS": 3.59, "HSE06, relaxed": 2.69}, "charges": [{"charge": "0", "starting_structures": "33, of which 2 went to another place or bonding", "hydrogen_is": "H₂", "hydrogen": [{"nearest_O_Å": 2.147, "other_H_Å": 0.748, "Bader_charge_e": 0.01}, {"nearest_O_Å": 2.566, "other_H_Å": 0.748, "Bader_charge_e": -0.02}], "from_the_chosen_site_Å": 2.69, "film's_change": {"furthest_move": "O by 0.13 Å"}, "atoms_within_3.5_Å_xyz": "H -0.18 0.31 0.10; H 0.18 -0.31 -0.10; Zn -0.76 0.31 -2.32; O -0.89 1.74 1.54; O -1.72 -1.27 -1.54; Zn 0.20 0.50 2.62; O 2.44 1.04 -0.36; O 0.66 -1.33 2.33; O 0.91 -0.53 -2.57; Ga -2.29 -1.90 0.05; Ga 2.21 0.66 -2.16; O -2.66 -1.03 1.59; O -0.89 2.20 -2.26; Zn 1.97 2.53 0.66; O -1.02 -3.06 0.70; In -2.82 1.16 1.39; O -3.15 0.94 -0.67; Zn 2.37 -1.84 1.66", "H's_wavenumbers_cm⁻¹": [4289, 591, 483, 465, 382, 269], "formation_energy_eV": {"r²SCAN": 0.19, "HSE06": 0.31, "DD-PBE0": 0.3, "HISS": 0.25, "HSE06, relaxed": 0.31}, "to_add_for_a_free_energy_eV": {"for its H, against 0.05 bar of H₂": {"100 °C": 0.6, "250 °C": 0.81, "400 °C": 1.02}}}], "note_on_the_runs": "A run of rough relaxations has up to four, with the time of all and the steps of the longest.", "run_times": ["rough r²SCAN relaxations of a search, in our DFT code, 11 runs (168 to 170 atoms): 48 to 461 s each on 8 vCPUs (AMD EPYC).", "relaxations with a learned potential, and not DFT (170 atoms): 6 s on one shared H100.", "r²SCAN relaxation and single point, in our DFT code, 2 runs (168 to 170 atoms): 196 to 226 s each on 8 vCPUs (AMD EPYC).", "single points in HSE06, DD-PBE0, HISS, with the search for lower states, in our DFT code, 2 runs (168 to 170 atoms): 37 to 43 s each on one H200.", "HSE06 relaxation and single point, in our DFT code, 2 runs (168 to 170 atoms): 19 to 28 s each on one H200.", "r²SCAN force constants by finite differences, in our DFT code (170 atoms): 374 s on 8 vCPUs (AMD EPYC).", "the molecule H₂ in each method, in our DFT code (2 atoms): 149 s on 8 vCPUs (AMD EPYC).", "single points in r²SCAN, HSE06, DD-PBE0, HISS, with the search for lower states, in our DFT code (168 atoms): 173 s on one H200.", "single points in HSE06, with the search for lower states, in our DFT code (168 atoms): 38 s on one H200."]}